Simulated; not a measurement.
{"formula": "TaNbGaC", "space_group": "P-3m1", "property": "optical response and colour of a metal", "method": {"name": "r²SCAN", "program": "dft", "known_error": "In our tests on 21 metals, its reflectance near 633 nm missed the measured one by 4 percentage points in the median, but by 19 to 28 in copper, TiN and AuAl₂, and in an earlier test by 38 in VN."}, "notes": ["The spectrum is that of independent particles, without local fields or spin–orbit coupling. The free electrons' damping isn't calculated, but taken as 0.1 eV. The transitions between bands are smeared by 0.1 eV, and their lifetimes, which would smooth peaks and dips, are left out.", "A reflectance is a flat surface's at normal incidence, and the colour is that of its mirror reflection in daylight. They and ε are means over polarisations. The film is free-standing and has that mean ε, and the sunlight is AM1.5G. The sphere is far smaller than the wavelength, and a value for a range is a mean over photon energy. The dip is the lowest clear local minimum from 390 to 750 nm, and its place is only rough.", "The lowest plasmon is taken as the first energy at which ε₁ rises through zero with an ε₂ under 2, or under 5 if that zero is sharp. The strongest peak of energy loss can lie far higher. Over 8 eV ε₁ often grazes zero, so the plasmon can be many eV wide, and another zero could have counted. Its energy hasn't been tested against measurement."], "structure": {"cell": {"a": 3.12, "c": 13.574}, "sites": [["Ta", "2d", "1/3", "2/3", 0.0904], ["Nb", "2d", "1/3", "2/3", 0.4094], ["Ga", "2d", "1/3", "2/3", 0.7503], ["C", "1a", 0, 0, 0], ["C", "1b", 0, 0, 0.5]], "relaxed_in": "r²SCAN", "starting_structure": "a calculated one from the Open Quantum Materials Database"}, "values": {"unscreened_plasma_energy_of_free_electrons_eV": 4.72, "least_unscreened_plasma_energy_over_polarisations_eV": 2.76, "polarisation_of_plasmon_and_onset": "across c", "lowest_plasmon_eV": 20.28, "interband_onset_eV": null, "reflectance_percent": {"450 nm": 47, "550 nm": 46, "633 nm": 47, "650 nm": 48}, "permittivity_at_633_nm": {"ε1": 6.9, "ε2": 16}, "dip_in_reflectance": {"wavelength_nm": 530, "reflectance_percent": 46}, "interband_ε2": {"0.5 eV": 29, "0.75 eV": 26, "1 eV": 23, "1.25 eV": 22, "1.5 eV": 21, "2 eV": 16, "3 eV": 19, "5 eV": 11}, "colour_CIELAB": {"L*": 74, "a*": 1, "b*": -1, "C*": 2}, "sunlight_absorbed_by_an_opaque_piece_percent": 47, "daylight_through_a_10_nm_film_percent": 26, "width_of_hyperbolic_range_eV": 0.0, "absorption_of_a_small_sphere_in_water_um2_per_um3": {"400 to 700 nm": 11, "700 to 1350 nm": 5.8}, "mean_interband_ε2_from_800_to_2500_nm": 24}, "ground_state": {"method": "r²SCAN", "program": "dft", "energy_above_hull_meV_per_atom": 11, "magnetic_order": "none"}, "notes_on_the_results": {"notes": ["The free electrons' plasma energy is 4.72 eV (5.4 across c and 2.8 along c). The plasmon is given for light polarised across c, where the crystal conducts best. That polarisation's ε₁ first rises through zero at 1.29 eV, but with an ε₂ of 24 that is too damped to count as a plasmon. The lowest zero that is sharp, or has little loss, is the plasmon at 20.28 eV.", "Up to 8 eV, the mean ε₂ of the transitions between bands has local peaks of 13 at 5.6 eV and 11 at 7.2 eV. For light polarised across c, the ε₂ of the transitions between bands is already over 1 at 0.3 eV, the lowest energy that is looked at, so no onset is given. A clear window, in which it stays under 1 just above the plasmon, is looked for only where the plasmon lies under 5 eV.", "The absorption of a small sphere of it in water has no strong, clear peak between 0.5 and 5 eV, but rises to 39 μm² per μm³ by 5 eV. The sphere's plasmon needs ε₁ near −3.5 and a small ε₂.", "From 5.55 eV to 6.29 eV, ε₁ is negative for one polarisation and positive for another, and that is the widest of several such stretches. But to count as hyperbolic it has to be larger in size than ε₂ in both, and no such range is 0.05 eV wide. Within that stretch it comes nearest at 6.09 eV, where ε is −2.5 + 11i across c and 3.2 + 13i along c."]}, "run_times": {"this_property": ["r²SCAN single point with independent-particle optics (8 atoms, 784 k-points, 100 bands, k·p interpolation between the k-points): 91 s on 4 vCPUs (Intel Xeon)."]}}